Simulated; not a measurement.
{"formula": "Rb4KTl3I8", "space_group": "R-3m", "property": "electric field gradients and quadrupole couplings", "method": {"name": "r²SCAN+rVV10", "program": "dft", "known_error": "In our tests on 74 crystals, 83 quadrupole couplings of various elements lay typically 10% from the measured ones, and within 25% four times in five, though small ones can be far off."}, "notes": ["The gradients are for atoms at rest. Vzz is the tensor's principal value of largest size. A coupling is the size of eQVzz/h, for the isotope's tabulated quadrupole moment Q (Stone, IAEA, INDC(NDS)-0833, 2021). A site's number counts its element's sites in the structure's order.", "Spin–orbit coupling is left out, which can move the gradients at and beside Tl and I. In our tests it moved some heavy elements' by next to nothing, and Bi's in Bi₂Se₃ by over half.", "We haven't compared a gradient at Tl with measurement, so the known error doesn't cover it.", "The remaining notes are on the crystal's structure and ground state.", "Without spin–orbit coupling, the gap in r²SCAN+rVV10 of a halide of Tl or Pb is typically about 10% too narrow.", "With spin–orbit coupling a gap in r²SCAN+rVV10 is usually too narrow, so it needn't be nearer the real one than the gap without."], "structure": {"cell": {"a": 10.09, "c": 24.75}, "sites": [["Rb", "3a", 0, 0, 0], ["Rb", "9e", 0.5, 0, 0], ["K", "3b", 0, 0, 0.5], ["Tl", "9d", 0.5, 0, 0.5], ["I", "6c", 0, 0, 0.2463], ["I", "18h", 0.1668, 0.8332, 0.0873]], "relaxed_in": "r²SCAN+rVV10", "starting_structure": "a calculated one from the Alexandria database"}, "values": {"sites": {"Rb1": {"Vzz_1e21_V_per_m2": -0.63, "asymmetry": 0.0, "isotope": "87Rb", "quadrupole_coupling_size_MHz": 2.03, "highest_NQR_line_MHz": 1.02}, "Rb2": {"Vzz_1e21_V_per_m2": -0.62, "asymmetry": 0.08, "isotope": "87Rb", "quadrupole_coupling_size_MHz": 2.0, "highest_NQR_line_MHz": 1.0}, "K": {"Vzz_1e21_V_per_m2": 0.23, "asymmetry": 0.0, "isotope": "39K", "quadrupole_coupling_size_MHz": 0.341, "highest_NQR_line_MHz": 0.171}, "Tl": {"Vzz_1e21_V_per_m2": 1.03, "asymmetry": 0.15}, "I1": {"Vzz_1e21_V_per_m2": 0.181, "asymmetry": 0.0, "Vzz_axis": "along c", "isotope": "127I", "quadrupole_coupling_size_MHz": 3.02, "highest_NQR_line_MHz": 0.905}, "I2": {"Vzz_1e21_V_per_m2": -3.76, "asymmetry": 0.05, "Vzz_axis": "along its bonds to K and Rb", "isotope": "127I", "quadrupole_coupling_size_MHz": 62.5, "highest_NQR_line_MHz": 18.7}}}, "ground_state": {"method": "r²SCAN+rVV10", "program": "dft", "energy_above_hull_meV_per_atom": 13, "magnetic_order": "none"}, "notes_on_the_results": {"notes": ["By Löwdin's projections, I1's p orbital along the axis of Vzz holds 1.84 electrons, and the two across it 1.83 each on average; I2's p orbital along the axis of Vzz holds 1.91 electrons, and the two across it 1.84 each on average. These counts move charge from anions to cations, so they compare only between sites with like neighbours, and to about 0.03 electron. In our tests an imbalance of under 0.2 electron followed the gradient poorly."]}, "run_times": {"this_property": ["r²SCAN+rVV10 single point with electric field gradients (16 atoms, 4×4×4 k-mesh): 20 s on 16 vCPUs (Intel Xeon).", "r²SCAN+rVV10 single point (16 atoms, 4×4×4 k-mesh): 21 s on 16 vCPUs (Intel Xeon).", "Together these used 11 vCPU-minutes."]}}